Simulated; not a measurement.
{"material": "amorphous SiO₂/largely crystalline HfO₂ with an oxide layer of 75% Al and 25% Pb", "family": "dipole layers between amorphous silica and largely crystalline hafnia", "design": {"dopant": "Pb", "codopant": "Al", "share": 75}, "added_cations_1e14_per_cm2": {"Al": 5.44, "Pb": 1.81}, "method": "Learned potentials made this structure. NEP89 quenched the two films, and PET-MAD relaxed them, and then, with every mass set to 25 u, melted the middle of the stack at 5000 K, held it at 3200 K for 4.5 ps, cooled it to 1400 K in 9 ps and then to 100 K, and relaxed it. r²SCAN at 500 eV (PAW, Γ point, dipole correction) then relaxed it for up to 12 steps, towards 0.12 eV/Å. Atoms tagged 0 stayed where the potentials put them, and those tagged 2 moved as one body. The undoped stacks' and crystalline oxides' values were calculated beforehand in the DFT code, with the same PAW files. A threshold shift is the vacuum step of a blank, which is the same stack with a layer of HfO₂, less this stack's.", "check_against_measurements": "This method missed its check: for six elements, differences between mean shifts were 0.32 V off, where 0.25 was allowed and predicting no change gives 0.44. That supports a large change's direction, and not its size. The other quantities are unchecked. Measured with Al alone, in other stacks: +40 mV for each 10¹⁴/cm² (Suarez-Segovia et al., IEEE Electron Device Letters), and +0.12 V for 0.56 nm of its oxide (Zheng et al., IEEE Transactions on Electron Devices, 2022). No measured shift was compared for Pb.", "limits": "There is no silicon channel, gate metal or fixed charge, and the layer was put at the interface by hand. The potentials have no explicit long-range electrostatics. PET-MAD's energies favour large dipoles more than r²SCAN's do, so it probably exaggerates differences between layers. The slab's free faces can set its gap. The melt's height is fixed by an assumed volume for each oxide, which the added thickness mostly repeats.", "note": "This is one small glass. Its step scatters from glass to glass by 0.6 to 1.2 V, depending on the layer, so only the mean of many is a prediction. A state's shares are as the DFT code divides it among the atoms, and another division would give other shares.", "zero_of_the_shifts": "The blank only adds HfO₂ to HfO₂, which should shift nothing, yet its vacuum step lies 0.26 ± 0.05 V from that of the stack with no layer, for an unknown cause. So the zero of these shifts is unsure by about that much, and those from the blank were mostly more negative than the measured ones. This layer's mean shift is negative from the blank and positive from the stack with no layer, so the calculation doesn't show which way it moves a threshold.", "threshold_shift_of_all_cells_V": {"mean": -0.208, "standard_error": 0.081, "cells": 128, "mean_from_the_stack_with_no_layer": 0.057}, "r2SCAN": {"vacuum_step_hafnia_less_silica_eV": -1.232, "slab_gap_eV": 4.307, "highest_filled_state_shares": {"O": 0.89, "Si": 0.01, "Hf": 0.03, "Pb": 0.06, "Al": 0.01}, "lowest_empty_state_shares": {"O": 0.39, "Si": 0.0, "Hf": 0.59, "Pb": 0.01, "Al": 0.0}, "threshold_shift_V": -0.15, "largest_force_left_eV_per_angstrom": 0.039, "dopants": {"Al": {"effective_coordination_number": 4.17, "oxygen_bond_angstrom": 1.791, "share_of_its_oxygens_on_Si": 0.52, "share_of_its_oxygens_on_Hf": 0.57}, "Pb": {"effective_coordination_number": 3.2, "oxygen_bond_angstrom": 2.28, "share_of_its_oxygens_on_Si": 0.43, "share_of_its_oxygens_on_Hf": 0.57}}, "Si_O_Si_bridges": 41, "oxygens_on_one_Si": 14, "O_O_bonds": 0}, "structure_from_the_learned_potentials": {"cell_angstrom": [10.5, 10.5, 29.0], "elements": "O O O O O O O O Si O Si O O O Si O Si O O Si O Si O O Si Si Si O O O Si O O O Si O Si O O O Si O O O O O O O O Si Si Si Si O Si O O O O Si O O Si O Si O Si O O O Si Si Hf O O Hf Hf O O O O Hf O O O O O Hf O Hf O O O O Hf O O Hf O Hf O Hf O O O O O O Hf O O O O Hf Hf Hf O Hf O O Hf O O O Hf O Hf O O O Hf Hf O O Hf O Hf O O O Hf O Hf O Pb O O O O Al O Al O Pb Al Al O O O Al Al O O", "tags": "0010101011011011001010000001111001010101011010001010001011110011101010112121222212122121111211212112121222112222121121221121221221221121111212111111111111111111111", "positions_angstrom": [[5.346, 7.885, 5.661], [6.791, 5.822, 6.062], [5.813, 0.423, 10.417], [0.037, 2.566, 6.877], [8.833, 7.986, 14.236], [3.437, 4.273, 8.296], [9.065, 7.562, 10.237], [1.665, 0.792, 5.909], [1.532, 7.676, 13.247], [6.828, 2.5, 10.145], [1.586, 2.216, 6.671], [7.482, 5.439, 10.176], [0.188, 9.627, 10.689], [2.336, 8.826, 7.407], [7.234, 0.921, 9.675], [1.604, 3.27, 9.95], [7.77, 0.373, 6.51], [4.191, 5.452, 6.037], [1.575, 6.383, 14.237], [1.474, 7.513, 7.884], [3.444, 4.387, 13.63], [8.383, 5.905, 6.331], [7.542, 0.557, 8.105], [5.347, 9.317, 7.857], [9.937, 8.491, 6.121], [5.214, 8.133, 8.972], [2.143, 9.734, 6.046], [0.497, 4.038, 12.169], [7.302, 7.163, 12.212], [3.926, 8.041, 9.877], [9.762, 0.227, 11.465], [5.153, 6.782, 8.057], [8.458, 3.424, 8.196], [2.47, 2.19, 12.498], [2.932, 2.97, 9.111], [5.049, 2.591, 12.313], [5.375, 6.476, 6.46], [6.464, 9.136, 13.896], [8.534, 5.994, 7.956], [0.361, 7.403, 12.091], [9.028, 3.075, 6.698], [2.471, 0.282, 15.957], [10.013, 4.847, 9.827], [8.937, 9.77, 6.211], [2.11, 5.58, 10.766], [9.098, 7.178, 5.584], [3.725, 9.862, 5.605], [1.899, 6.135, 7.104], [8.487, 0.413, 10.503], [8.52, 4.809, 9.067], [7.296, 7.753, 13.731], [2.922, 4.879, 6.865], [5.168, 9.394, 6.229], [10.449, 7.977, 7.576], [6.731, 10.479, 14.774], [0.84, 8.941, 5.342], [6.571, 8.017, 9.845], [0.101, 1.588, 11.478], [9.355, 10.291, 12.93], [0.869, 2.495, 12.558], [6.382, 10.398, 5.796], [2.355, 1.893, 8.057], [0.027, 8.042, 10.636], [4.129, 2.371, 9.936], [5.393, 1.986, 10.816], [8.192, 1.866, 6.002], [3.714, 2.849, 13.316], [2.261, 3.598, 6.073], [1.305, 7.587, 9.577], [8.988, 4.465, 5.847], [0.898, 4.534, 10.662], [7.576, 7.034, 10.627], [3.996, 2.317, 23.233], [7.465, 1.732, 17.709], [2.707, 4.07, 23.603], [5.967, 0.407, 18.153], [1.33, 4.069, 22.133], [0.208, 9.319, 21.836], [7.988, 5.812, 21.642], [7.982, 9.314, 21.642], [1.297, 4.117, 15.839], [3.992, 9.317, 23.234], [3.872, 5.686, 16.041], [5.461, 5.818, 21.835], [5.146, 7.567, 23.654], [6.898, 4.137, 19.979], [2.734, 9.317, 21.65], [5.79, 5.571, 16.095], [6.506, 6.333, 17.898], [0.437, 4.06, 18.044], [6.452, 3.865, 15.597], [7.952, 7.566, 23.594], [6.491, 0.827, 20.026], [2.102, 8.72, 17.644], [1.329, 7.57, 22.135], [7.5, 9.521, 18.042], [2.701, 0.567, 23.604], [2.94, 9.078, 19.407], [1.594, 7.617, 19.995], [3.998, 5.817, 23.231], [8.19, 10.293, 15.508], [6.581, 4.068, 22.128], [4.27, 1.475, 17.822], [10.393, 7.57, 23.658], [5.148, 4.068, 23.655], [2.704, 7.57, 23.606], [9.333, 3.919, 19.332], [1.51, 3.924, 19.941], [9.241, 9.317, 23.226], [2.738, 5.821, 21.649], [0.21, 2.319, 21.837], [5.457, 9.319, 21.838], [4.872, 9.247, 18.594], [9.243, 2.318, 23.226], [9.113, 0.416, 17.31], [1.132, 1.96, 15.841], [5.144, 0.568, 23.657], [2.986, 2.337, 19.356], [7.951, 0.57, 23.591], [10.391, 0.568, 23.655], [0.381, 7.407, 18.199], [4.14, 7.147, 19.483], [7.954, 4.07, 23.604], [10.071, 9.331, 18.272], [6.574, 0.569, 22.125], [7.985, 2.326, 21.642], [8.589, 9.159, 19.668], [0.213, 5.82, 21.842], [10.395, 4.066, 23.657], [9.555, 5.733, 17.672], [1.328, 0.569, 22.133], [9.242, 5.816, 23.228], [0.358, 2.189, 14.048], [1.642, 5.73, 18.091], [6.577, 7.569, 22.125], [5.572, 0.109, 15.977], [2.966, 5.567, 19.594], [1.879, 2.569, 17.766], [9.152, 0.722, 19.507], [2.736, 2.315, 21.651], [8.099, 5.705, 19.332], [5.458, 2.319, 21.837], [8.0, 2.4, 19.568], [9.401, 7.29, 19.686], [9.888, 6.015, 15.15], [6.933, 7.64, 20.025], [2.286, 0.449, 19.83], [10.018, 2.29, 17.019], [0.06, 10.486, 15.853], [4.044, 1.027, 16.065], [1.086, 8.958, 14.173], [2.784, 7.165, 10.786], [3.803, 2.154, 14.782], [7.352, 3.271, 13.71], [1.422, 9.258, 16.034], [2.585, 5.108, 14.997], [6.714, 1.271, 13.884], [0.267, 7.774, 16.233], [2.855, 7.853, 12.376], [9.688, 9.565, 14.459], [5.668, 7.652, 18.822], [6.635, 6.634, 14.686], [4.091, 4.018, 19.355]]}, "structure_after_r2SCAN": {"cell_angstrom": [10.5, 10.5, 29.0], "elements": "O O O O O O O O Si O Si O O O Si O Si O O Si O Si O O Si Si Si O O O Si O O O Si O Si O O O Si O O O O O O O O Si Si Si Si O Si O O O O Si O O Si O Si O Si O O O Si Si Hf O O Hf Hf O O O O Hf O O O O O Hf O Hf O O O O Hf O O Hf O Hf O Hf O O O O O O Hf O O O O Hf Hf Hf O Hf O O Hf O O O Hf O Hf O O O Hf Hf O O Hf O Hf O O O Hf O Hf O Pb O O O O Al O Al O Pb Al Al O O O Al Al O O", "tags": "0010101011011011001010000001111001010101011010001010001011110011101010112121222212122121111211212112121222112222121121221121221221221121111212111111111111111111111", "positions_angstrom": [[5.346, 7.885, 5.661], [6.791, 5.822, 6.062], [5.726, 0.283, 10.288], [0.037, 2.566, 6.877], [8.905, 7.687, 14.182], [3.437, 4.273, 8.296], [9.063, 7.484, 10.227], [1.665, 0.792, 5.909], [1.592, 7.394, 13.18], [6.849, 2.33, 10.25], [1.586, 2.216, 6.671], [7.432, 5.383, 10.127], [0.22, 9.515, 10.597], [2.336, 8.826, 7.407], [7.21, 0.779, 9.683], [1.581, 3.201, 9.94], [7.77, 0.373, 6.51], [4.191, 5.452, 6.037], [1.626, 6.07, 14.118], [1.474, 7.513, 7.884], [3.498, 4.113, 13.577], [8.383, 5.905, 6.331], [7.542, 0.557, 8.105], [5.347, 9.317, 7.857], [9.937, 8.491, 6.121], [5.214, 8.133, 8.972], [2.143, 9.734, 6.046], [0.481, 3.889, 12.161], [7.306, 6.97, 12.169], [3.912, 8.015, 9.857], [9.745, 0.051, 11.4], [5.153, 6.782, 8.057], [8.458, 3.424, 8.196], [2.415, 1.989, 12.389], [2.932, 2.97, 9.111], [5.01, 2.261, 12.327], [5.375, 6.476, 6.46], [6.506, 8.806, 13.899], [8.534, 5.994, 7.956], [0.406, 7.243, 12.02], [9.028, 3.075, 6.698], [2.588, -0.124, 15.876], [9.999, 4.821, 9.857], [8.937, 9.77, 6.211], [2.118, 5.475, 10.764], [9.098, 7.178, 5.584], [3.725, 9.862, 5.605], [1.899, 6.135, 7.104], [8.408, 0.154, 10.51], [8.52, 4.809, 9.067], [7.364, 7.452, 13.71], [2.922, 4.879, 6.865], [5.168, 9.394, 6.229], [10.449, 7.977, 7.576], [6.844, 10.206, 14.645], [0.84, 8.941, 5.342], [6.577, 7.99, 9.838], [-0.026, 1.479, 11.404], [9.453, 10.01, 12.852], [0.817, 2.32, 12.488], [6.382, 10.398, 5.796], [2.355, 1.893, 8.057], [0.042, 7.929, 10.6], [4.16, 2.404, 9.922], [5.358, 1.822, 10.785], [8.192, 1.866, 6.002], [3.661, 2.567, 13.264], [2.261, 3.598, 6.073], [1.32, 7.479, 9.552], [8.988, 4.465, 5.847], [0.884, 4.456, 10.673], [7.566, 6.967, 10.591], [4.182, 1.868, 23.088], [7.599, 1.346, 17.584], [2.893, 3.621, 23.458], [6.114, -0.004, 18.011], [1.516, 3.62, 21.989], [0.394, 8.87, 21.692], [8.174, 5.363, 21.498], [8.169, 8.865, 21.497], [1.356, 3.8, 15.735], [4.179, 8.868, 23.089], [3.934, 5.39, 15.964], [5.647, 5.369, 21.691], [5.333, 7.118, 23.51], [7.048, 3.711, 19.844], [2.92, 8.868, 21.506], [5.846, 5.183, 15.978], [6.633, 5.889, 17.757], [0.573, 3.654, 17.904], [6.4, 3.452, 15.435], [8.138, 7.117, 23.45], [6.653, 0.366, 19.882], [2.24, 8.307, 17.527], [1.516, 7.121, 21.99], [7.651, 9.127, 17.867], [2.888, 0.118, 23.46], [3.105, 8.649, 19.268], [1.765, 7.189, 19.859], [4.184, 5.368, 23.086], [8.302, 10.03, 15.374], [6.768, 3.619, 21.984], [4.394, 1.058, 17.735], [10.579, 7.121, 23.514], [5.335, 3.618, 23.511], [2.89, 7.121, 23.462], [9.479, 3.507, 19.21], [1.664, 3.486, 19.796], [9.427, 8.868, 23.081], [2.924, 5.372, 21.505], [0.397, 1.87, 21.692], [5.643, 8.87, 21.694], [5.026, 8.808, 18.407], [9.429, 1.869, 23.082], [9.258, 0.044, 17.203], [1.275, 1.586, 15.698], [5.33, 0.119, 23.513], [3.109, 1.917, 19.212], [8.137, 0.121, 23.446], [10.577, 0.119, 23.51], [0.524, 6.997, 18.09], [4.295, 6.722, 19.366], [8.14, 3.621, 23.459], [10.217, 8.928, 18.151], [6.76, 0.12, 21.981], [8.171, 1.877, 21.498], [8.717, 8.749, 19.51], [0.4, 5.371, 21.697], [10.582, 3.617, 23.512], [9.68, 5.324, 17.548], [1.514, 0.12, 21.988], [9.429, 5.367, 23.084], [0.359, 1.924, 13.973], [1.78, 5.324, 17.967], [6.763, 7.12, 21.98], [5.69, -0.108, 15.828], [3.118, 5.139, 19.449], [2.055, 2.195, 17.582], [9.299, 0.315, 19.367], [2.922, 1.866, 21.506], [8.252, 5.286, 19.197], [5.644, 1.87, 21.693], [8.155, 1.993, 19.431], [9.544, 6.88, 19.562], [9.941, 5.652, 15.057], [7.079, 7.214, 19.867], [2.421, 0.019, 19.703], [10.171, 1.911, 16.927], [0.179, 10.136, 15.757], [4.119, 0.696, 15.978], [1.145, 8.656, 14.109], [2.815, 7.052, 10.735], [3.637, 1.838, 14.735], [7.379, 2.968, 13.552], [1.518, 8.882, 15.957], [2.628, 4.822, 14.935], [6.844, 0.926, 13.653], [0.38, 7.384, 16.135], [2.93, 7.635, 12.354], [9.777, 9.261, 14.363], [5.807, 7.215, 18.676], [6.738, 6.267, 14.614], [4.233, 3.585, 19.222]]}, "run_times": ["melt and quench of 2 cells with the learned potential PET-MAD, 64 runs (163 atoms): 2,264 to 5,360 s each on 4 vCPUs (AMD EPYC, Intel Xeon).", "r²SCAN relaxation, 128 runs (163 atoms): 98 to 851 s each on 16 vCPUs (AMD EPYC, Intel Xeon).", "HSE06 single point, 4 runs (163 atoms): 408 to 839 s each on 16 vCPUs (AMD EPYC, Intel Xeon)."]}